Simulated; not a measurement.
{"formula": "Hf2Mn3Ni", "space_group": "R-3m", "property": "magnetocrystalline anisotropy and orbital moments", "method": {"name": "r²SCAN with spin–orbit coupling, in the projected form, by second variation, summed by tetrahedra, without the spins' canting", "program": "dft", "known_error": "On 20 ferromagnetic metals in our tests, given their measured structures and orders, it had the measured easy direction for 16 and the anisotropy constant within a factor of two for 10, but another order can reverse its sign. r²SCAN has no unique form for spins that can tilt. On 60 random magnets with small cells, in the DFT code but with smearing, older PAW data and coarser k-meshes, the spin–orbit part in its multicollinear form, which we trust less, differed from the projected form's by a median of 21%, and had the other sign for 6."}, "notes": ["The anisotropy field is 2K/M, the magnetic hardness is √(K/μ₀M²), and the bound on the energy product is for a coercivity as large as that field.", "With so heavy an element, second variation can be a third off a self-consistent result.", "The anisotropy is for 0 K, and includes the dipolar energy. We haven't tested the orbital moments against measurements.", "The remaining notes are on the crystal's structure and ground state.", "r²SCAN can give a metal moments that are too large, or that the real one lacks, and can choose the wrong order.", "r²SCAN's large moments on Mn made several metals' volumes over 5% too large in our tests."], "structure": {"cell": {"a": 5.164, "c": 12.052}, "sites": [["Hf", "6c", 0, 0, 0.3746], ["Mn", "9d", 0.5, 0, 0.5], ["Ni", "3a", 0, 0, 0]], "relaxed_in": "r²SCAN", "starting_structure": "a calculated one from the Alexandria database"}, "values": {"anisotropy_constant_MJ_per_m3": 5.72, "anisotropy_energy_meV_per_magnetic_atom": 0.83, "easy_axis": "c", "direction_is_clear_of_the_k_point_error": true, "anisotropy_field_T": 15, "magnetic_hardness_parameter": 2.75, "bound_on_the_energy_product_kJ_per_m3": 189, "spin_magnetisation_T": 0.98, "orbital_moments_μB": {"spins along c": {"Hf": -0.053, "Mn": -0.003, "Ni": 0.055}, "spins along a": {"Hf": -0.067, "Mn": 0.001, "Ni": 0.047}}}, "ground_state": {"method": "r²SCAN", "program": "dft", "energy_above_hull_meV_per_atom": 13, "magnetic_order": "ferrimagnetic"}, "notes_on_the_results": {"notes": ["Spin–orbit coupling is added to the collinear state by second variation. In r²SCAN the spin moments within atomic spheres are Hf −0.65, Mn 3.14, Ni 0.63 μB. The magnetic atoms are taken to be those of Mn and Ni.", "The easy axis is c. Spins at right angles to it, along a, cost 0.83 meV per magnetic atom more, so K = 5.72 MJ/m³, to within about 0.06 from the k-points and how they are summed.", "In meV per magnetic atom, the energy along a less that along c is made of +0.86 from spin–orbit coupling in second variation with smearing, +0.02 from removing the smearing and −0.05 from the dipolar fields between the atoms (without a sample's shape). Half the change in each element's spin–orbit energy is Hf +0.93, Mn −0.08, Ni −0.02. That splits what two elements cause together equally between them, and would add up to the first part if second order were exact.", "Orbital moments are means over a site's atoms, projected on orthogonalised (Löwdin) atomic orbitals, in second variation, and positive where parallel to the atom's spin.", "The dipolar part is summed over the spin density of the run without spin–orbit coupling. It leaves out each atom's field on itself, taking an atom to be all the points that lie nearest to it. With touching spheres as the atoms, it would be −0.06 meV per magnetic atom, in place of −0.05.", "In its projected form, r²SCAN sees the spin density only along the direction that is being tested, so a tilt of the spins away from that direction has no exchange field. Symmetry lets the spins cant when they lie along some of these directions. The projected form leaves out the energy of that canting, which can exceed the whole anisotropy, and reverse its sign.", "The finest k-mesh has 3,456 points. The directions' energies are summed on it by tetrahedra, which have no smearing but converge more slowly with the k-mesh. The density, the spin and orbital moments and the elements' shares have a Gaussian smearing of 0.1 eV. The PAW data and the cutoff, of 528 eV, are the defaults of the DFT code."]}, "run_times": {"this_property": ["r²SCAN single point (6 atoms, 432 k-points, spin-polarised): 22 s on 4 vCPUs (Intel Xeon).", "NumPy and SciPy, dipolar sum over the spin density: 4 s on 4 vCPUs (Intel Xeon).", "r²SCAN single point with force-theorem magnetic anisotropy, continued from the converged state (6 atoms, 432 k-points, 3,456-point k-mesh for the non-self-consistent bands, spin-polarised): 2.8 min on 4 vCPUs (Intel Xeon).", "Together these used 13 vCPU-minutes."]}}